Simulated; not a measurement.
{"formula": "Co2O(PO4)", "space_group": "C2/c", "property": "phonon spectrum", "method": {"name": "harmonic phonons by finite displacements in r²SCAN+U", "program": "The DFT code for the forces and phonopy 4.13 for the interpolation, with our own scripts for the force constants and sums", "known_error": "In our tests of r²SCAN on magnetic insulators, mostly with a U, the highest optical frequency at Γ, without any longitudinal shift, was typically 1% from the measured one and at worst 35% (17 crystals), and the entropy, which lacks the spins' part, up to 22% too low (4)."}, "notes": ["The force constants are from frozen waves at 6 distinct wavevectors, on a superlattice that is at least 10 Å across.", "The LO–TO splitting is from Born charges and ε∞ found by perturbation theory with PBEsol+U, on the crystal as relaxed in PBEsol+U, with a U of 3.32 eV on Co, so the longitudinal modes and the highest frequency are less sure than the rest.", "The optical frequencies at Γ are without the shift of the longitudinal modes.", "The sums over the modes are given whether or not the crystal survives to each temperature, and leave out anharmonicity, thermal expansion and the spins' part.", "An instability between the calculated wavevectors could be missed, as could a weak one to a uniform strain.", "The Debye temperature is that of a Debye spectrum with the same mean frequency, and can lie far from the usual one, which rests on the sound waves.", "The dispersion's lines are in the reciprocal axes of the conventional cell, and run from Γ up to the wave that doubles the primitive cell. A point with * is interpolated, which is least sure for the lowest branches, and can make a real mode imaginary. At ζ = 0 the longitudinal modes have their shift for that direction.", "Wavevectors q are in the reciprocal axes of the conventional cell.", "The remaining notes are on the crystal's structure and ground state.", "In our tests on oxides, the gap in r²SCAN with a U missed measured ones by 0.5 eV on average, and was about as often too wide as too narrow.", "r²SCAN+U can choose the wrong magnetic order, or give one to a crystal that really has none."], "values": {"has_imaginary_modes": false, "highest_frequency_cm-1": 1134, "optical_frequencies_at_gamma_cm-1": [112, 116, 118, 130, 130, 136, 165, 185, 190, 192, 226, 231, 275, 284, 297, 298, 303, 327, 328, 338, 346, 351, 353, 361, 377, 386, 427, 482, 518, 531, 544, 552, 593, 606, 606, 609, 621, 1002, 1007, 1014, 1014, 1018, 1032, 1033, 1044], "highest_longitudinal_frequency_at_gamma_cm-1": 1107, "frequencies_at_zone_boundary_cm-1": {"q = (1/2, 1/2, 1/2)": [85, 98, 100, 116, 137, 140, 157, 164, 185, 186, 206, 216, 217, 228, 246, 246, 253, 268, 292, 308, 320, 333, 343, 345, 353, 359, 364, 374, 396, 402, 516, 516, 522, 547, 587, 608, 610, 614, 621, 630, 998, 1001, 1007, 1017, 1020, 1031, 1042, 1116], "q = (0, 0, 1/2)": [86, 86, 112, 112, 120, 120, 133, 133, 174, 174, 177, 177, 195, 195, 263, 263, 295, 295, 307, 307, 328, 328, 331, 331, 354, 354, 377, 377, 399, 399, 512, 512, 538, 538, 591, 591, 619, 619, 641, 641, 1012, 1012, 1015, 1015, 1033, 1033, 1051, 1051], "q = (1/2, 1/2, 0)": [90, 96, 103, 115, 130, 133, 150, 165, 176, 184, 197, 205, 223, 225, 246, 252, 257, 278, 296, 307, 317, 330, 338, 338, 341, 351, 374, 379, 401, 445, 507, 514, 528, 533, 562, 588, 596, 613, 622, 631, 998, 1001, 1013, 1016, 1020, 1029, 1042, 1134], "q = (1, 0, 0)": [107, 113, 136, 142, 153, 169, 182, 187, 195, 196, 196, 202, 210, 224, 229, 232, 263, 281, 281, 301, 305, 308, 335, 351, 354, 358, 375, 386, 389, 425, 515, 528, 528, 534, 542, 604, 609, 610, 612, 618, 980, 986, 1000, 1004, 1061, 1064, 1071, 1079], "q = (1, 0, 1/2)": [114, 114, 141, 141, 169, 169, 187, 187, 201, 201, 210, 210, 219, 219, 232, 232, 271, 271, 290, 290, 315, 315, 320, 320, 357, 357, 384, 384, 401, 401, 524, 524, 526, 526, 593, 593, 606, 606, 624, 624, 983, 983, 1002, 1002, 1064, 1064, 1072, 1072]}, "dispersion_cm-1": {"(ζ, 0, 0)": {"ζ = 0": [0, 0, 0, 112, 116, 118, 130, 130, 136, 167, 185, 192, 193, 226, 232, 275, 284, 297, 298, 310, 327, 338, 346, 351, 353, 361, 371, 377, 412, 427, 482, 518, 531, 544, 559, 593, 606, 609, 614, 621, 1007, 1011, 1014, 1014, 1018, 1033, 1044, 1102], "ζ = 1/2*": [84, 111, 122, 132, 133, 138, 147, 161, 174, 180, 183, 198, 206, 225, 232, 256, 265, 293, 302, 309, 313, 320, 330, 330, 355, 357, 373, 390, 399, 432, 506, 517, 528, 532, 553, 595, 602, 606, 620, 631, 990, 999, 1009, 1015, 1035, 1039, 1070, 1103], "ζ = 1": [107, 113, 136, 142, 153, 169, 182, 187, 195, 196, 196, 202, 210, 224, 229, 232, 263, 281, 281, 301, 305, 308, 335, 351, 354, 358, 375, 386, 389, 425, 515, 528, 528, 534, 542, 604, 609, 610, 612, 618, 980, 986, 1000, 1004, 1061, 1064, 1071, 1079]}, "(0, ζ, 0)": {"ζ = 0": [0, 0, 0, 112, 116, 118, 130, 132, 136, 165, 186, 190, 192, 226, 231, 275, 290, 297, 298, 303, 327, 328, 346, 351, 353, 361, 370, 382, 386, 462, 482, 518, 531, 544, 552, 593, 606, 609, 617, 621, 1002, 1007, 1014, 1014, 1018, 1032, 1044, 1107], "ζ = 1/2*": [79, 93, 102, 133, 135, 146, 152, 157, 169, 174, 185, 190, 204, 223, 232, 267, 268, 283, 294, 300, 320, 328, 343, 349, 354, 358, 366, 384, 387, 446, 505, 517, 523, 534, 549, 598, 606, 610, 617, 624, 988, 1000, 1002, 1009, 1035, 1038, 1064, 1106], "ζ = 1": [107, 113, 136, 142, 153, 169, 182, 187, 195, 196, 196, 202, 210, 224, 229, 232, 263, 281, 281, 301, 305, 308, 335, 351, 354, 358, 375, 386, 389, 425, 515, 528, 528, 534, 542, 604, 609, 610, 612, 618, 980, 986, 1000, 1004, 1061, 1064, 1071, 1079]}, "(0, 0, ζ)": {"ζ = 0": [0, 0, 0, 112, 118, 123, 130, 132, 136, 165, 185, 192, 226, 230, 237, 275, 284, 297, 298, 312, 327, 328, 338, 346, 353, 354, 361, 377, 386, 427, 482, 522, 531, 544, 593, 606, 606, 609, 621, 654, 1007, 1014, 1014, 1018, 1029, 1033, 1038, 1044], "ζ = 1/4*": [57, 58, 90, 112, 117, 124, 130, 134, 135, 168, 181, 196, 212, 216, 247, 276, 287, 293, 296, 319, 322, 326, 334, 341, 354, 356, 369, 381, 387, 415, 492, 526, 527, 545, 595, 596, 605, 618, 629, 651, 1010, 1012, 1014, 1017, 1032, 1033, 1043, 1049], "ζ = 1/2": [86, 86, 112, 112, 120, 120, 133, 133, 174, 174, 177, 177, 195, 195, 263, 263, 295, 295, 307, 307, 328, 328, 331, 331, 354, 354, 377, 377, 399, 399, 512, 512, 538, 538, 591, 591, 619, 619, 641, 641, 1012, 1012, 1015, 1015, 1033, 1033, 1051, 1051]}}, "density_of_states": {"bin_width_cm-1": 100, "percent_of_modes": [2, 21, 16, 21, 2, 12, 8, 0, 0, 3, 13, 1]}, "mean_frequency_cm-1": 446, "mean_frequency_by_element_cm-1": {"Co": 223, "P": 644, "O": 496}, "debye_temperature_of_the_mean_frequency_K": 856, "widest_gap_cm-1": 320, "branch_groups": [{"branches": 30, "range_cm-1": [0, 462], "kinetic_energy_percent": {"O": 55, "Co": 39}}, {"branches": 10, "range_cm-1": [482, 660], "kinetic_energy_percent": {"O": 79, "P": 18}}, {"branches": 8, "range_cm-1": [980, 1134], "kinetic_energy_percent": {"O": 71, "P": 29}}], "zero_point_energy_meV_per_atom": 83.0, "vibrational_free_energy_meV_per_atom": {"50 K": 83, "100 K": 82, "200 K": 74, "298 K": 61, "600 K": -15, "1000 K": -168}, "vibrational_entropy_J_per_K_mol_atoms": {"50 K": 0.7, "100 K": 3.6, "200 K": 10.5, "298 K": 16.7, "600 K": 30.6, "1000 K": 42.4}, "isochoric_heat_capacity_J_per_K_mol_atoms": {"50 K": 2.0, "100 K": 6.7, "200 K": 13.5, "298 K": 17.3, "600 K": 22.1, "1000 K": 23.8}, "isochoric_specific_heat_at_298_K_J_per_g_K": 0.603, "mean_on_site_force_constant_N_per_m": {"Co": 214, "P": 971, "O": 314}, "rms_displacement_along_one_axis_at_298_K_Å": {"Co": 0.071, "P": 0.059, "O": 0.084}, "rms_displacement_along_one_axis_at_0_K_Å": {"Co": 0.04, "P": 0.037, "O": 0.056}, "rms_displacement_by_axis_at_298_K_Å": {"Co": {"a": 0.066, "b": 0.065, "c": 0.075}, "P": {"a": 0.057, "b": 0.056, "c": 0.061}, "O": {"a": 0.08, "b": 0.078, "c": 0.088}}}, "structure": {"cell": {"a": 7.55, "b": 7.575, "c": 6.999, "beta": 120.05}, "sites": [["Co", "4a", 0, 0, 0], ["Co", "4c", 0.25, 0.25, 0], ["P", "4e", 0, 0.381, 0.25], ["O", "4e", 0, 0.9049, 0.25], ["O", "8f", 0.0322, 0.2614, 0.0927], ["O", "8f", 0.1878, 0.4978, 0.8664]], "relaxed_in": "r²SCAN+U (U = 2.3 eV on Co)", "starting_structure": "a calculated one from the Materials Project"}, "ground_state": {"method": "r²SCAN+U", "program": "dft", "energy_above_hull_meV_per_atom": 20, "magnetic_order": "antiferromagnetic", "kind_of_order_is_decided_in_this_method": false}, "notes_on_the_results": {"notes": ["The zone's boundary is listed only where a wave doubles the cell. The softest mode there has 54% of its kinetic energy on O and 36% on Co. O moves furthest.", "The forces are those of its calculated antiferromagnetic order at 0 K."]}, "run_times": {"this_property": ["r²SCAN+U single point, 124 runs (spin-polarised): from 20 s (16 atoms, 128 k-points) to 1.9 min (32 atoms, 64 k-points) on 16 vCPUs, summing to 1.8 h.", "PBEsol+U single point, 4 runs (16 atoms, spin-polarised): from 7 s (32 k-points, light settings) to 20 s (60 k-points) on 4 vCPUs (AMD EPYC), summing to 51 s.", "PBEsol+U single point, 2 runs (16 atoms, spin-polarised): 16 s (256 k-points) and 19 s (243 k-points) on 16 vCPUs (AMD EPYC).", "PBEsol+U search for the lowest filling of the orbitals, 2 runs (16 atoms, 18 k-points, spin-polarised, light settings): 10 to 13 s each on 4 vCPUs (AMD EPYC).", "PBEsol+U relaxation (16 atoms, 128 k-points, spin-polarised, 6 steps): 20 s on 16 vCPUs (AMD EPYC).", "PBEsol+U single point with band energies, 2 runs (16 atoms, 243 k-points, spin-polarised): 18 s (bands at 69 k-points) and 29 s (bands at 388 k-points) on 16 vCPUs (AMD EPYC).", "PBEsol+U DFPT permittivity and Born charges with their ground state (16 atoms, 243 k-points, further k-points of its own for the field's response, spin-polarised): 6.1 min on 16 vCPUs (AMD EPYC).", "phonopy, phonon spectrum and thermal properties from given force constants (16 atoms): 14 s on 4 vCPUs (Intel Xeon).", "phonopy, phonon density of states from given force constants (16 atoms): 6 s on 4 vCPUs (Intel Xeon).", "phonopy, phonon dispersion from given force constants (16 atoms): 1 s on 4 vCPUs (Intel Xeon).", "Together these used 31 vCPU-hours."]}}